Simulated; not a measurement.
{"formula": "CrSnRuO6", "space_group": "P4_2nm", "property": "magnetocrystalline anisotropy and orbital moments", "method": {"name": "r²SCAN with spin–orbit coupling, by second variation with a local stand-in for r²SCAN's exchange–correlation kernel in the spins' response", "program": "dft", "known_error": "On insulators with first-row d³ or high-spin d⁵ ions in our tests, it missed the measured anisotropy by up to 0.35 meV per magnetic atom."}, "notes": ["The finest k-mesh has 1,728 points, with 114 empty bands and a smearing of 0.1 eV.", "An element's sites are numbered as they come in the structure.", "The remaining notes are on the crystal's structure and ground state.", "The magnetic orders were compared without spin–orbit coupling, which is strong on Ru, and can change which is lowest.", "r²SCAN+U can choose the wrong magnetic order, or give one to a crystal that really has none."], "caution": "Some of these results are doubtful; see the notes after them.", "values": {"anisotropy_constant_MJ_per_m3": null}, "structure": {"cell": {"a": 4.614, "c": 9.216}, "sites": [["Cr", "2a", 0, 0, 0], ["Sn", "2a", 0, 0, 0.3306], ["Ru", "2a", 0, 0, 0.6644], ["O", "4c", 0.1857, 0.1857, 0.8306], ["O", "4c", 0.1974, 0.1974, 0.506], ["O", "4c", 0.199, 0.199, 0.1598]], "relaxed_in": "r²SCAN+U (U = 1 eV on Cr)", "starting_structure": "a calculated one from the Alexandria database"}, "ground_state": {"method": "r²SCAN+U", "program": "dft", "energy_above_hull_meV_per_atom": 39, "magnetic_order": "ferrimagnetic"}, "notes_on_the_results": {"notes": ["None of the figures below is given as a value, since r²SCAN loses the gap that the crystal has in its ground state.", "Spin–orbit coupling is added to the collinear state by second variation. In r²SCAN the spin moments within atomic spheres are Cr 2.24, Ru −1.45, O1 −0.12, O2 −0.13, O3 −0.08 μB. This calculation leaves out the U, so its moments and gap differ from the ground state's. The magnetic atoms are taken to be those of Cr and Ru.", "The spins come out lying in the plane at right angles to c. Along c they cost 1.14 meV per magnetic atom more, so K = −3.73 MJ/m³, to within about 0.14 from the k-points and their smearing.", "Orbital moments within atomic spheres, in second variation, with the spins along c and then along a, and positive where parallel to the atom's spin: Cr −0.026 and −0.029; Ru −0.006 and −0.009; O1 0.002 and 0.003; O2 0.002 and 0.003; O3 0.005 and 0.001 μB.", "In the calculated order, spins are opposed in all of the Cr–Ru pairs at 3.09 Å and in all at 3.60 Å. The real crystal's pattern can be another.", "The remaining notes are on the crystal's structure and ground state.", "The crystal has moments on Ru, which has no U, and in our tests on such compounds so narrow a gap in r²SCAN+U was typically a seventh of HSE06's."]}, "run_times": {"this_property": ["r²SCAN single point with force-theorem magnetic anisotropy, 2 runs (18 atoms, 216 k-points, spin-polarised): 61 s and 2.9 min (1,728-point k-mesh for the non-self-consistent bands) on 16 vCPUs (AMD EPYC).", "pymatgen, Ewald sums of magnetic dipoles: 1 s on 4 vCPUs (AMD EPYC).", "Together these used 62 vCPU-minutes."]}}